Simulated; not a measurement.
{"formula": "VRe2O9", "space_group": "Cmc2_1", "property": "a calculation that gave no result", "of": {"calculation": "magnetocrystalline anisotropy", "settings": {"functional": "r2SCAN", "self-consistent": false}}, "method": {"name": "magnetocrystalline anisotropy, for the crystal as relaxed in r²SCAN+U+rVV10 (U = 1 eV on V)", "program": "dft"}, "notes": ["The remaining notes are on the crystal's structure and ground state.", "r²SCAN+U+rVV10 can choose the wrong magnetic order, or give one to a crystal that really has none.", "A U can give moments to a compound with one d electron that really has none, as it does the metal SrVO₃, and VO₂, whose ions really pair."], "structure": {"cell": {"a": 5.675, "b": 14.418, "c": 8.733}, "sites": [["V", "4a", 0, 0.1153, 0], ["Re", "4a", 0, 0.2265, 0.4144], ["Re", "4a", 0, 0.4728, 0.0937], ["O", "4a", 0, 0.0623, 0.8434], ["O", "4a", 0, 0.1312, 0.5286], ["O", "4a", 0, 0.1901, 0.2268], ["O", "4a", 0, 0.3939, 0.2402], ["O", "4a", 0, 0.4158, 0.9227], ["O", "8b", 0.2491, 0.4563, 0.6063], ["O", "8b", 0.2446, 0.2119, 0.9583]], "relaxed_in": "r²SCAN+U+rVV10 (U = 1 eV on V)", "starting_structure": "a measured one from the Crystallography Open Database"}, "ground_state": {"method": "r²SCAN+U+rVV10", "program": "dft", "energy_above_hull_meV_per_atom": 0, "magnetic_order": "antiferromagnetic"}, "notes_on_the_results": {"notes": ["The anisotropy is not settled, since second variation couldn't be solved, and self-consistent runs alone aren't made for an order of so low a symmetry. The finest k-mesh has 18 points, with a smearing of 0.05 eV."]}, "run_times": {"this_calculation": ["r²SCAN single point with force-theorem magnetic anisotropy, stopped by an error (48 atoms, 18 k-points, spin-polarised): 4.4 min on 16 vCPUs (AMD EPYC).", "r²SCAN single point (48 atoms, 18 k-points, spin-polarised): 79 s on 16 vCPUs (AMD EPYC).", "pymatgen, Ewald sums of magnetic dipoles: 1 s on 4 vCPUs (AMD EPYC).", "Together these used 92 vCPU-minutes."]}}